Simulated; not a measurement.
{"formula": "SrPuI6", "space_group": "C2/c", "property": "relaxed structure and formation energy", "method": {"name": "r²SCAN+rVV10", "program": "dft", "known_error": "On compounds of Pa to Cm in our tests, with or without rVV10, it missed over 50 measured formation enthalpies by 0.07 to 0.08 eV per atom and 147 volumes by 2.2% on average."}, "notes": ["A learned potential took the relaxation's first steps, and DFT finished it. No distortion of lower symmetry was looked for, except any that an order of spins or orbitals brings, so the crystal may be unstable against one.", "The values with spin–orbit coupling rest on a further run, with no atom moved and the spins started along c. All the others leave it out. With Pa to Cm we haven't tested the coupling's effect on the formation energy against measurement, and it can differ much between functionals and between programs.", "The hull is built from a list of measured and predicted phases of these elements, in the same method. Most of those were relaxed by a learned potential and then loosely by DFT, which in a few left the potential's cell as it was.", "In our tests the cohesive energies of Th to Cm missed by up to 1 eV per atom.", "The density takes Pu's mass number as 244.", "A label such as I1 counts that element's sites, in the structure's order.", "Through its 6 I, Sr shares edges with 3 Pu. Through its 6 I, Pu shares edges with 3 Sr.", "Our list of phases has no other structure of this formula, so none was compared.", "A partly filled 5f shell has several states in r²SCAN, and a calculation can end in one that is up to 0.1 eV per atom above the lowest, with another gap and another ranking of the magnetic orders.", "The moments on plutonium are the spins alone, without the orbital moment, which opposes the spin and is usually as large or larger. The real moments on plutonium, and their order, may be quite different, or they may vanish.", "Plutonium has no stable isotope, so this crystal is radioactive.", "r²SCAN+rVV10 can choose the wrong magnetic order, or give one to a crystal that really has none."], "caution": "Some of these results are doubtful; see the notes after them.", "structure": {"cell": {"a": 7.808, "b": 13.481, "c": 14.015, "beta": 100.68}, "sites": [["Sr", "4e", 0, 0.081, 0.25], ["Pu", "4e", 0, 0.416, 0.25], ["I", "8f", 0.1208, 0.2616, 0.1226], ["I", "8f", 0.1048, 0.4223, 0.6262], ["I", "8f", 0.1463, 0.089, 0.6201]], "relaxed_in": "r²SCAN+rVV10", "before_relaxation": {"source": "a guess, made by putting other elements into another crystal's structure, and relaxing or resizing it with learned potentials", "space_group": "C2/c", "cell": {"a": 8.217, "b": 14.087, "c": 15.136, "beta": 102}, "sites": [["Sr", "4e", 0, 0.0831, 0.25], ["Pu", "4e", 0, 0.4182, 0.25], ["I", "8f", 0.0966, 0.2636, 0.1312], ["I", "8f", 0.1153, 0.4333, 0.6315], ["I", "8f", 0.1557, 0.0759, 0.6298]]}}, "values": {"formation_energy_eV_per_atom": -1.398, "energy_above_hull_meV_per_atom": 38, "cohesive_energy_eV_per_atom": 3.19, "band_gap_eV": 0.64, "gap_is_direct": true, "least_direct_gap_eV": 0.64, "density_g_per_cm3": 5.01, "volume_Å3_per_atom": 45.3, "magnetic_order": "antiferromagnetic", "kind_of_order_is_decided_in_this_method": true, "net_moment_μB_per_formula_unit": 0.0, "formation_energy_with_spin_orbit_eV_per_atom": -1.399, "band_gap_with_spin_orbit_eV": 0.66, "dimensions_of_bonding": 2, "is_polar": false, "nearest_neighbours_Å": {"Pu–I": 2.99, "Sr–I": 3.25}, "neighbours": {"Sr": "6 I (2 at 3.25 and 4 at 3.26 Å) [SrI₆ octahedron, angles 83 to 95°]", "Pu": "6 I (2 at 2.99 and 4 at 3.01 Å) [PuI₆ octahedron, angles 87 to 93°]", "I1": "1 Pu at 3.01 Å and 1 Sr at 3.26 Å", "I2": "1 Pu at 2.99 Å and 1 Sr at 3.25 Å", "I3": "1 Pu at 3.01 Å and 1 Sr at 3.26 Å"}, "lowest_mixture_of_other_formulas": [{"formula": "PuI3", "space_group": "Cmcm", "share_of_atoms": 0.5, "formation_energy_eV_per_atom": -1.414, "structure_is_from": "the Materials Project"}, {"formula": "SrI2", "space_group": "Pnma", "share_of_atoms": 0.375, "formation_energy_eV_per_atom": -1.944, "structure_is_from": "the Materials Project"}, {"formula": "I2", "share_of_atoms": 0.125}], "energy_above_that_mixture_meV_per_atom": 38}, "notes_on_the_results": {"notes": ["The strongest bonds, judged by their lengths, form layers, and the shortest contact between those is I–I at 4.17 Å.", "The formation energy is relative to fcc Sr (ferromagnetic in r²SCAN+rVV10, unlike the real metal; the moments lower that metal by about 8 meV per Sr atom), distorted δ-Pu (not its usual form, antiferromagnetic in r²SCAN+rVV10, unlike the real metal) and solid I₂.", "A distortion to a lower symmetry strains the crystal by up to 0.7% and shifts atoms by up to 0.03 Å, which is averaged out in the structure that is given.", "The band gap is direct, at the zone-boundary point k = (0, 1, 0). The conduction bands are as low at a point near k = (0.23, 0.74, −0.24), to within 0.01 eV. r²SCAN puts the filled 5f levels of plutonium too high and the empty ones too low, so the real gap may be much wider than r²SCAN's, as it was by 1.5 to 2 eV in our tests of three dioxides. Here k is in the reciprocal axes of the conventional cell.", "Spin–orbit coupling changes the gap by at most a third, and on average narrows the direct gaps by under a third of the least one, so the bands are taken not to be inverted by it."]}, "run_times": {"relaxation_and_ground_state": ["The learned potential PET-OMat, first guess at the structure, which DFT may not use (16 atoms): 5 s on 4 vCPUs (AMD EPYC).", "r²SCAN+rVV10 single point, 24 runs (spin-polarised): from 25 s (16 atoms, 24 k-points, light settings) to 9.9 min (32 atoms, 12 k-points, light settings) on 16 vCPUs, summing to 70 min.", "r²SCAN+rVV10 relaxation, 10 runs (spin-polarised): from 77 s (16 atoms, 30 k-points, 2 steps) to 82 min (32 atoms, 48 k-points, 2 steps) on 16 vCPUs, summing to 3.7 h.", "r²SCAN+rVV10 single point with band energies, 4 runs (16 atoms, spin-polarised): from 4.0 min (24 k-points, bands at 11 k-points) to 14 min (75 k-points, bands at 111 k-points) on 16 vCPUs, summing to 34 min.", "r²SCAN+rVV10+SOC single point with band energies, 2 runs (16 atoms, 24 k-points): 28 min (bands at 11 k-points) and 94 min (with a search for the band edges over many further k-points) on 16 vCPUs.", "Together these used 120 vCPU-hours."]}}